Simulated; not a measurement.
{"formula": "Na3V(BO3)(PO4)", "space_group": "P2_1/m", "property": "magnetocrystalline anisotropy and orbital moments", "method": {"name": "r²SCAN with spin–orbit coupling, in the projected form, by second variation", "program": "dft", "known_error": "Our tests hardly cover such a crystal, and so don't give its error. r²SCAN has no unique form for spins that can tilt. On 60 random magnets with small cells, in the DFT code but with older PAW data and coarser k-meshes, the spin–orbit part in its multicollinear form, which we trust less, differed from the projected form's by a median of 21%, and had the other sign for 6. In the projected form, second variation came within 10% of self-consistent runs for 56 of the 58 of those that had both."}, "notes": ["These values belong to the calculated collinear order, which may well not be the real one, and another order would have others.", "The anisotropy is for 0 K, and includes the dipolar energy. We haven't tested the orbital moments against measurements.", "The remaining notes are on the crystal's structure and ground state.", "In our tests on oxides, the gap in r²SCAN with a U missed measured ones by 0.5 eV on average, and was about as often too wide as too narrow.", "r²SCAN+U can choose the wrong magnetic order, or give one to a crystal that really has none."], "caution": "Some of these results are doubtful; see the notes after them.", "structure": {"cell": {"a": 5.227, "b": 6.496, "c": 8.885, "beta": 91.22}, "sites": [["Na", "2e", 0.2364, 0.25, 0.0738], ["Na", "4f", 0.25, 0.5032, 0.7467], ["V", "2e", 0.7799, 0.25, 0.6661], ["B", "2e", 0.7282, 0.25, 0.9347], ["P", "2e", 0.2811, 0.25, 0.4209], ["O", "2e", 0.128, 0.25, 0.5663], ["O", "2e", 0.5307, 0.25, 0.8228], ["O", "2e", 0.57, 0.25, 0.4578], ["O", "2e", 0.6848, 0.25, 0.0823], ["O", "2e", 0.9663, 0.25, 0.8687], ["O", "4f", 0.2083, 0.0616, 0.3227]], "relaxed_in": "r²SCAN+U (U = 1 eV on V)", "starting_structure": "a calculated one from the Materials Project"}, "values": {"anisotropy_constant_MJ_per_m3": 0.012, "anisotropy_energy_meV_per_magnetic_atom": 0.011, "easy_axis": "[1 0 −0.47]", "hard_axis": "[1 0 0.73]", "direction_is_clear_of_the_known_error": false, "spin_magnetisation_T": 0.15, "orbital_moments_μB": {"spins along [1 0 −0.47]": {"V": -0.04}, "spins along b": {"V": -0.036}}}, "ground_state": {"method": "r²SCAN+U", "program": "dft", "energy_above_hull_meV_per_atom": 20, "magnetic_order": "ferromagnetic", "kind_of_order_is_decided_in_this_method": false}, "notes_on_the_results": {"notes": ["These values may be far off, even in sign, since it is an insulator whose V has 2 of one spin's d orbitals, and none of the other's, over 80% full.", "Spin–orbit coupling is added to the collinear state by second variation. In r²SCAN the spin moments within atomic spheres are V 1.51 μB. This calculation leaves out the U, so its moments and gap differ from the ground state's. Without spin–orbit coupling, and on a rough k-mesh, the gap is about 1.0 eV.", "The easiest direction comes out as [1 0 −0.47]. Spins along b cost 0.0110 meV per magnetic atom more, and along [1 0 0.73], the hardest, 0.1717. The barrier between the first two is K = 0.0117 MJ/m³. K is less than semilocal functionals usually miss by in an insulator, so which direction is easier isn't settled.", "In meV per magnetic atom, the energy along b less that along [1 0 −0.47] is made of +0.0109 from spin–orbit coupling in second variation and +0.0001 from the dipolar fields between the atoms (without a sample's shape). Half the change in each element's spin–orbit energy is Na +0.0000, V +0.0095, B +0.0000, P +0.0003, O +0.0011. That splits what two elements cause together equally between them, and would add up to the first part if second order were exact.", "Orbital moments are means over a site's atoms, projected on orthogonalised (Löwdin) atomic orbitals, in second variation, and positive where parallel to the atom's spin.", "The anisotropy field 2|K|/M would be 0.190 T and the hardness 0.78, but no field, magnetic hardness or energy product is given as a value, since K's sign isn't settled.", "The dipolar part is summed over the spin density of the run without spin–orbit coupling. It leaves out each atom's field on itself, taking an atom to be all the points that lie nearest to it. With touching spheres as the atoms, it would be −0.0005 meV per magnetic atom, in place of +0.0001.", "In its projected form, r²SCAN sees the spin density only along the direction that is being tested, so a tilt of the spins away from that direction has no exchange field.", "The finest k-mesh has 288 points, with a smearing of 0.05 eV. The directions are compared by their free energies at that smearing. The PAW data and the cutoff, of 594 eV, are the defaults of the DFT code.", "The remaining notes are on the crystal's structure and ground state.", "The magnetic order is undecided, since the lowest states are too close to rank with confidence.", "The gap depends on the order: in r²SCAN+U and on the same k-points, another state, with opposed spins and no net moment, has a gap that is 0.13 eV wider."]}, "run_times": {"this_property": ["r²SCAN single point (26 atoms, 36 k-points, spin-polarised): 71 s on 4 vCPUs (Intel Xeon).", "NumPy and SciPy, dipolar sum over the spin density: 41 s on 4 vCPUs (Intel Xeon).", "r²SCAN single point with force-theorem magnetic anisotropy, continued from the converged state (26 atoms, 36 k-points, 288-point k-mesh for the non-self-consistent bands, spin-polarised): 7.0 min on 4 vCPUs (Intel Xeon).", "Together these used 36 vCPU-minutes."]}}